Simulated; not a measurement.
{"series": "The resistance of grain boundaries in CoSi2 (fluorite): the misorientation of the (114) twin, on other planes through [1-10]", "what_changes": "the plane's inclination to (114). A member keeps its usual name, which may be another description of the same boundary.", "about": "These values are gathered from the members' own records, and the series may have further members that aren't given here. A pair of members is compared in the methods that have both. The methods disagree on it if two put it in opposite orders, each by more than any stated margin, and it's otherwise too close to tell if one is within that margin. Signs are counted likewise. A percentage is null where the mean size is within the margin. Agreement between methods doesn't show that they're right.", "quantities": [{"quantity": "the specific resistance at 300 K, in fΩ m²", "methods_and_checks": ["Landauer transmission from plane-wave DFT, in r²SCAN, PBEsol and LAK (the meta-GGA of Lebeda, Aschebrock and Kümmel), across one flat, ordered boundary that r²SCAN relaxed from potentials' proposals. The resistance leaves out the perfect crystals' ballistic one. We found no usable measurement of the resistance of a boundary or fault in such a compound. On elemental metals' clean boundaries this method missed its lab check, as in earlier studies, since real polycrystals resisted up to several times as much."], "members": [{"member": "Σ9 (114)[1-10] symmetric tilt boundary, at 0.0°", "r²SCAN": 1.61, "PBEsol": 1.59, "LAK": 1.64}, {"member": "Σ9 (111)/(-1-15)[1-10] asymmetric tilt boundary, at 35.3°", "r²SCAN": 1.72, "PBEsol": 1.67, "LAK": 1.78}, {"member": "Σ9 (221)[1-10] symmetric tilt boundary, at 90°", "r²SCAN": 1.97, "PBEsol": 1.88, "LAK": 2.05}], "agreement": {"margin": 0.02, "all methods": {"on_each_member's_sign": {"agree": 3, "disagree": 0}, "on_each_pair's_order": {"agree": 3, "disagree": 0}}, "PBEsol against r²SCAN": {"on_each_member's_sign": {"agree": 3, "disagree": 0}, "on_each_pair's_order": {"agree": 3, "disagree": 0}, "mean_difference": -0.0533, "mean_absolute_difference_as_percent_of_the_mean_size": 3.0, "mean_absolute_difference_in_changes_between_members_as_percent_of_their_mean_size": 19.4}, "LAK against r²SCAN": {"on_each_member's_sign": {"agree": 3, "disagree": 0}, "on_each_pair's_order": {"agree": 3, "disagree": 0}, "mean_difference": 0.0567, "mean_absolute_difference_as_percent_of_the_mean_size": 3.2, "mean_absolute_difference_in_changes_between_members_as_percent_of_their_mean_size": 13.9}}}]}